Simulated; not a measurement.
{"defect": "a vacancy of N", "place": "4.2 Å inside the electrode from interface 1", "stack": "amorphous SiO₂ between TiN(001) electrodes with 1.7 more O per nm²", "series": ["A vacancy of N, in a stack of amorphous SiO₂ between TiN(001) electrodes with 1.7 more O per nm², by its depth"], "model": "The clean cell has 266 atoms and an area of 116 Å², with sides of 10.8 and 10.8 Å. It repeats the electrode and the oxide with no vacuum, so it's a shorted capacitor with two interfaces, whose outer planes of metal are 20.8 Å apart. The electrode is 5 atomic planes of rock-salt TiN(001). It has r²SCAN's lattice. The oxide has 2 O atoms beyond its formula for each interface. The learned potential PET-MAD melted the oxide and cooled it over 19 ps to its bulk's density, with springs that kept the electrode whole, the silica fully bonded and the layers from mixing. r²SCAN took the lowest of 2 such stacks, tried 14 local disturbances on it (none of the last round lowered it by over 0.06 eV), and relaxed its atoms and period. It is one model, and a real interface has many structures. A barrier comes from a straight line through the oxide's inner potentials, extended towards the metal, though in a glass they can bend. ", "method": "Plane-wave PAW DFT, with waves that fade out about a cutoff of 510 eV and end at 561, a shifted 2×2×1 k-mesh and 0.2 eV of Gaussian smearing, extrapolated to none. The meta-GGA r²SCAN relaxed all the atoms. The screened hybrid HSE06, the meta-GGA LAK and the GGA PBEsol are single points on its structures. Each functional's last run had a search for lower electronic states, and a free spin unless a note says otherwise. A hybrid gives the oxide the widest gap of these, and is the least suited to the metal. The learned potential PET-MAD relaxed 18 starts at this site. r²SCAN relaxed 2 of the resulting forms. Before r²SCAN's lowest form was chosen, another learned potential relaxed 64 distortions of the best so far, which gave no new form to try. The lattice is the clean stack's. Every formation energy includes r²SCAN's step to a 4×4×1 mesh, which is −0.06 eV. The oxide's band edges are its bulk's in the same functional, lined up by the potential at its inner atoms. A glass's lie in the tails of its bands. The cell is neutral, so any charge on the defect comes from the electrodes, whose Fermi level sets it. Every value is for this cell's 8.6 × 10¹³ defects per cm², with no correction to a lone defect. Inside the oxide that density favours smaller charges, lowers a positive defect's levels and raises a negative one's. No value has vibrations or temperature.", "known_errors": "Against 10 measured barriers for electrons, in stacks with stoichiometric interfaces, HSE06 was 1.34 eV off on average (42% of their size), mostly too low. That failed our check, as it did no better between like cases than predicting no change. Against 8 measured barriers for electrons, in stacks with oxidised interfaces, HSE06 was 0.80 eV off on average (25% of their size), mostly too low. That failed our check, as it did no better between like cases than predicting no change. A defect's shift of the barrier had the measured sign in 9 of 9 cases in HSE06, as a median over sites, though 7 of those medians were under 0.1 eV. No formation energy or size of a shift was checked. Where this model's barriers differ from a real gate's, a defect inside the oxide can take another charge there, and its energy differs by about its charge times that. In r²SCAN, doubling the cell's area (at one k-point) lowered the formation energies of charged defects inside the oxide by 0.07 to 0.21 eV in HfO₂ (four cases, averaging 3.5% of their mean size) and by 0.4 to 0.5 eV in SiO₂ (three, 23%). It moved two in amorphous Al₂O₃ by −0.1 and +0.7 eV, the second of which had rebuilt the small cell's glass, and two at an interface by up to 0.06 eV. A harder search, from other random starts, agreed within 0.02 eV in 22 of 23 sampled cases, and lowered one O vacancy in a glass by 1.4 eV (23%). Both used only PET-MAD. Further starts from another learned potential lowered 5 of 50 cases by over 0.1 eV, by a median of 0.4 eV (19%) and up to 4.8, and the method says whether this case had those. No search annealed, so a lower form can still be missed, above all in a glass.", "conventions": "A formation energy exchanges atoms with N₂ molecules. Edges and peaks count from the Fermi level, and the near atoms' places from the defect, with z rising through the oxide from interface 1 to 2. The barrier runs from the Fermi level to the oxide's conduction edge. The bands' shift fades towards a far electrode because the two are shorted. The barrier's shift follows that of the bands back to the nearer interface, and a positive one raises the electrode's effective work function.", "the_site_in_the_clean_stack_in_r²SCAN": [{"atom": "N61", "bonds_angstrom": ["Ti 2.01", "Ti 2.11", "Ti 2.13", "Ti 2.13", "Ti 2.14", "Ti 2.15"], "bader_charge": -1.83}], "formation_energy_eV": {"HSE06": 2.74, "LAK": 2.97, "r²SCAN": 3.16, "PBEsol": 2.98}, "electron_barrier_of_the_clean_interface_eV": {"HSE06": 2.65, "LAK": 2.2, "r²SCAN": 2.47, "PBEsol": 2.19}, "shift_of_that_barrier_eV": {"HSE06": 0.0, "LAK": 0.0, "r²SCAN": 0.0, "PBEsol": 0.0}, "agreement_of_the_functionals": {"formation_energy": "the same sign in all, with a spread of 0.42 eV, or 14% of its mean size", "shift_of_the_barrier": "within 0.02 eV of zero in all, with a spread of 0.00 eV"}, "relaxed_structure": {"r²SCAN": {"bonds_angstrom": {"Ti43": {"N39": 2.08, "N38": 2.1, "N32": 2.1, "N31": 2.12}, "Ti95": {"N113": 2.05, "N83": 2.06, "N84": 2.09, "N90": 2.13, "N91": 2.15}, "Ti66": {"N56": 2.06, "N62": 2.11, "N55": 2.12, "N32": 2.15, "N84": 2.18}, "Ti65": {"N54": 2.05, "N55": 2.11, "N31": 2.12, "N60": 2.12, "N83": 2.21}, "Ti73": {"N70": 2.05, "N91": 2.08, "N62": 2.11, "N69": 2.13, "N39": 2.21}, "Ti72": {"N68": 2.06, "N69": 2.11, "N90": 2.12, "N60": 2.13, "N38": 2.16}}, "distances_across_the_vacancy_angstrom": {"Ti43–Ti66": {"now": 3.03, "clean": 2.91}, "Ti43–Ti65": {"now": 3.05, "clean": 2.93}, "Ti43–Ti73": {"now": 3.04, "clean": 2.95}, "Ti43–Ti72": {"now": 3.06, "clean": 2.95}, "Ti95–Ti65": {"now": 3.08, "clean": 2.98}, "Ti95–Ti66": {"now": 3.1, "clean": 3.0}}, "largest_move_of_a_host_atom_angstrom": {"within 5 Å": 0.12, "beyond": 0.02}, "near_atoms_angstrom": {"Ti43": [-0.02, -0.01, -2.12], "Ti66": [-0.44, 2.12, -0.01], "Ti65": [2.13, 0.43, -0.01], "Ti73": [-2.13, -0.43, 0.03], "Ti72": [0.41, -2.15, 0.03], "Ti95": [0.04, 0.02, 2.22], "N91": [-2.06, -0.41, 2.11], "N55": [1.65, 2.48, 0.01], "N31": [2.06, 0.4, -2.12], "N62": [-2.5, 1.65, -0.03], "N60": [2.49, -1.67, 0.02], "N38": [0.41, -2.07, -2.13], "N32": [-0.42, 2.05, -2.16], "N90": [0.41, -2.07, 2.14], "N69": [-1.66, -2.51, -0.01], "N84": [-0.42, 2.06, 2.17], "N39": [-2.06, -0.42, -2.18], "N83": [2.07, 0.38, 2.2], "N56": [-0.84, 4.14, -0.01], "N70": [-4.14, -0.84, -0.03], "N54": [4.15, 0.82, 0.0], "N68": [0.82, -4.17, 0.01], "N113": [-0.02, 0.0, 4.27]}}}, "electrons": {"HSE06": {"oxide_edges_nearest_the_defect_in_the_clean_stack_eV": {"valence": -4.82, "conduction": 2.65}, "bader_charges": {"Ti43": 1.35, "Ti95": 1.64, "Ti66": 1.57, "Ti65": 1.56, "Ti73": 1.6, "Ti72": 1.59}, "their_changes_from_the_clean_stack": {"Ti43": -0.41, "Ti95": -0.27, "Ti66": -0.25, "Ti65": -0.26, "Ti73": -0.25, "Ti72": -0.24}, "spin_on_the_near_atoms_muB": 0.41, "shift_of_the_oxide's_bands_eV_by_distance_from_that_interface": {"4 Å": 0.0, "8 Å": 0.0, "11 Å": 0.0, "14 Å": 0.0, "17 Å": 0.0}}, "LAK": {"oxide_edges_nearest_the_defect_in_the_clean_stack_eV": {"valence": -4.02, "conduction": 2.2}, "bader_charges": {"Ti43": 1.32, "Ti95": 1.66, "Ti66": 1.6, "Ti65": 1.6, "Ti73": 1.63, "Ti72": 1.62}, "their_changes_from_the_clean_stack": {"Ti43": -0.47, "Ti95": -0.26, "Ti66": -0.25, "Ti65": -0.25, "Ti73": -0.24, "Ti72": -0.23}, "spin_on_the_near_atoms_muB": 0.11, "shift_of_the_oxide's_bands_eV_by_distance_from_that_interface": {"4 Å": 0.01, "8 Å": 0.01, "11 Å": 0.0, "14 Å": 0.01, "17 Å": 0.01}}, "r²SCAN": {"oxide_edges_nearest_the_defect_in_the_clean_stack_eV": {"valence": -3.89, "conduction": 2.47}, "bader_charges": {"Ti43": 1.31, "Ti95": 1.6, "Ti66": 1.54, "Ti65": 1.53, "Ti73": 1.56, "Ti72": 1.56}, "their_changes_from_the_clean_stack": {"Ti43": -0.42, "Ti95": -0.25, "Ti66": -0.24, "Ti65": -0.25, "Ti73": -0.24, "Ti72": -0.24}, "spin_on_the_near_atoms_muB": 0.04, "shift_of_the_oxide's_bands_eV_by_distance_from_that_interface": {"4 Å": 0.01, "8 Å": 0.0, "11 Å": 0.0, "14 Å": 0.0, "17 Å": 0.01}}, "PBEsol": {"oxide_edges_nearest_the_defect_in_the_clean_stack_eV": {"valence": -3.44, "conduction": 2.19}, "bader_charges": {"Ti43": 1.27, "Ti95": 1.52, "Ti66": 1.45, "Ti65": 1.45, "Ti73": 1.48, "Ti72": 1.47}, "their_changes_from_the_clean_stack": {"Ti43": -0.36, "Ti95": -0.23, "Ti66": -0.23, "Ti65": -0.24, "Ti73": -0.23, "Ti72": -0.23}, "spin_on_the_near_atoms_muB": 0.0, "shift_of_the_oxide's_bands_eV_by_distance_from_that_interface": {"4 Å": 0.01, "8 Å": 0.0, "11 Å": 0.0, "14 Å": 0.0, "17 Å": 0.01}}}, "run_times": ["search of the defect's forms with the learned potential PET-MAD (265 atoms): 157 s on 16 vCPUs (Intel Xeon).", "relaxation with r²SCAN, 3 runs (265 to 266 atoms): 79 to 306 s each on 16 vCPUs (AMD EPYC, Intel Xeon).", "single point with r²SCAN, 4 runs (265 to 266 atoms): 369 to 1,218 s each on 16 vCPUs (AMD EPYC, Intel Xeon).", "relaxations with a learned potential, and not DFT (265 atoms): 9 s on one shared H100.", "single point with HSE06, 2 runs (265 to 266 atoms): 206 to 231 s each on one H200.", "single point with LAK, 2 runs (265 to 266 atoms): 733 to 1,838 s each on 16 vCPUs (AMD EPYC).", "single point with PBEsol, 2 runs (265 to 266 atoms): 420 to 603 s each on 16 vCPUs (AMD EPYC, Intel Xeon)."]}